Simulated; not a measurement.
{"formula": "Ga2CrSbO8", "space_group": "Cmmm", "property": "Bader charges", "method": {"name": "r²SCAN+U (U = 1 eV on Cr), with Bader's analysis of the density", "program": "our DFT code", "known_error": "In our tests on over 100 crystals, our DFT code's and VASP's mean charges of an element differed by 0.01 e in the median, and by about 0.3 e at most, in perchlorates, where our DFT code's match a calculation with all the electrons."}, "notes": ["Sites are numbered by element in the order of the structure's list, and are given only where an element's atoms differ by 0.05 e or more.", "A Bader charge is not an oxidation state: in a salt it's usually smaller, and in an alloy it also counts how the atoms share the space.", "Our own script averages the atoms' charges, and gives any maximum of the density on a bond between two like atoms of a non-metal or metalloid to those atoms.", "The values leave out spin–orbit coupling.", "The remaining notes are on the crystal's structure and ground state.", "r²SCAN+U can choose the wrong magnetic order, or give one to a crystal that really has none."], "values": {"mean_charges_e": {"Ga": 2.06, "Cr": 2.23, "Sb": 3.1, "O": -1.18}, "charges_of_unlike_sites_e": {"O1": -1.09, "O2": -1.28, "O3": -1.18}, "mean_basin_volumes_Å3": {"Ga": 6.9, "Cr": 6.4, "Sb": 8.9, "O": 11.6}}, "structure": {"cell": {"a": 6.294, "b": 6.465, "c": 5.997}, "sites": [["Ga", "4k", 0, 0, 0.2461], ["Cr", "2b", 0.5, 0, 0], ["Sb", "2c", 0.5, 0, 0.5], ["O", "4g", 0.2104, 0, 0], ["O", "4h", 0.1927, 0, 0.5], ["O", "8n", 0, 0.3068, 0.2389]], "relaxed_in": "r²SCAN+U (U = 1 eV on Cr)", "starting_structure": "a calculated one from the Alexandria database"}, "ground_state": {"method": "r²SCAN+U", "program": "our DFT code", "energy_above_hull_meV_per_atom": 70, "magnetic_order": "antiferromagnetic"}, "notes_on_the_results": {"notes": ["The remaining notes are on the crystal's structure and ground state.", "In our tests on oxides of tetravalent or pentavalent Cr, so narrow a gap in r²SCAN with a U was typically a quarter of HSE06's. So it may be several times too narrow, though the only one that we could set against measurement was too wide."]}, "run_times": {"this_property": ["Our DFT code, r²SCAN+U single point with Bader charges (24 atoms, 384 k-points, spin-polarised): 41 s on 16 vCPUs (AMD EPYC)."]}}